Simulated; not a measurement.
{"formula": "HfZrCTe", "space_group": "P-6m2", "property": "electric field gradients and quadrupole couplings", "method": {"name": "r²SCAN", "program": "dft", "known_error": "In our tests on 74 crystals, 83 quadrupole couplings of various elements lay typically 10% from the measured ones, and within 25% four times in five, though small ones can be far off."}, "notes": ["The gradients are for atoms at rest. Vzz is the tensor's principal value of largest size. A coupling is the size of eQVzz/h, for the isotope's tabulated quadrupole moment Q (Stone, IAEA, INDC(NDS)-0833, 2021). A site's number counts its element's sites in the structure's order.", "Spin–orbit coupling is left out, which can move the gradients at and beside Hf and Te. In our tests it moved some heavy elements' by next to nothing, and Bi's in Bi₂Se₃ by over half."], "caution": "Some of these results are doubtful; see the notes after them.", "values": {"sites": {"Hf": {"Vzz_1e21_V_per_m2": 9.14, "asymmetry": 0.0, "Vzz_axis": "along c", "isotope": "177Hf", "quadrupole_coupling_size_MHz": 745, "highest_NQR_line_MHz": 160}, "Zr": {"Vzz_1e21_V_per_m2": 2.75, "asymmetry": 0.0, "isotope": "91Zr", "quadrupole_coupling_size_MHz": 11.7, "highest_NQR_line_MHz": 3.5}, "C": {"Vzz_1e21_V_per_m2": 0.14, "asymmetry": 0.0}, "Te1": {"Vzz_1e21_V_per_m2": 10.5, "asymmetry": 0.0}, "Te2": {"Vzz_1e21_V_per_m2": 13.1, "asymmetry": 0.0}}}, "structure": {"cell": {"a": 3.541, "c": 13.187}, "sites": [["Hf", "2g", 0, 0, 0.3388], ["Zr", "2h", "1/3", "2/3", 0.1628], ["C", "2i", "2/3", "1/3", 0.2552], ["Te", "1a", 0, 0, 0], ["Te", "1d", "1/3", "2/3", 0.5]], "relaxed_in": "r²SCAN", "starting_structure": "a calculated one from the Open Quantum Materials Database"}, "ground_state": {"method": "r²SCAN", "program": "dft", "energy_above_hull_meV_per_atom": 65, "magnetic_order": "none"}, "notes_on_the_results": {"notes": ["At Zr, C, Te1 and Te2, a coarser mesh of k-points may change the gradient by up to a quarter, or by 0.04 × 10²¹ V/m² where it is small."]}, "run_times": {"this_property": ["r²SCAN single point with electric field gradients (8 atoms, 3,703 k-points): 12 s on 16 vCPUs (AMD EPYC).", "r²SCAN single point with electric field gradients (8 atoms, 1,620 k-points): 57 s on 4 vCPUs (Intel Xeon).", "Together these used 7.0 vCPU-minutes."]}}